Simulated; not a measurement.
{"formula": "MgGeAs2", "space_group": "I-42d", "property": "point defect", "of": {"defect": "Sb on Ge's site"}, "method": {"name": "HSE06 supercell at one k-point, with the atoms relaxed from where r²SCAN left them after a search in PBEsol, and corrected for its size, with r²SCAN's changes of energy in a larger supercell of 96 atoms", "program": "VASP 6.6.1, with our DFT code for the band gap and the permittivities, and pydefect 0.10.1 for the correction", "known_error": "Twenty donors' levels were 0.13 eV from measured ones on average, but the eight deeper than 0.1 eV were 0.3 off and the worst 1.2; those tests had no larger supercell and no relaxation in the hybrid."}, "notes": ["Charges from +1 to −1 were calculated, in a supercell of 48 atoms whose images lie 10.9 Å apart. There, at one mean-value k-point, away from Γ, VASP relaxed nine defect structures with PBEsol, and then, with r²SCAN, the best at each charge that the defect held. A relaxation stops, often at its first step in the second functional, once it is predicted to gain under 4 meV more in the first or 8 meV in the second, and that gain is counted. One that runs out of steps may have up to 50 meV left. The size correction (after Kumagai and Oba) uses a static permittivity of 11.9 to 12.5 by axis.", "Only the nearest neighbours are listed, so longer bonds may be left out.", "The remaining notes are on the crystal's structure and ground state.", "The gap in r²SCAN is typically 20 to 30% too narrow, by our tests."], "structure": {"cell": {"a": 5.962, "c": 11.097}, "sites": [["Mg", "4a", 0, 0, 0], ["Ge", "4b", 0, 0, 0.5], ["As", "8d", 0.2752, 0.25, 0.125]], "relaxed_in": "r²SCAN", "starting_structure": "a calculated one from the Materials Project"}, "values": {"host_band_gap_eV": 1.53, "stable_charges": [1, 0], "transition_levels": [{"charges": "+1/0", "above_valence_band_eV": 1.39, "below_conduction_band_eV": 0.14}]}, "ground_state": {"method": "r²SCAN", "program": "our DFT code", "energy_above_hull_meV_per_atom": 8, "magnetic_order": "none"}, "notes_on_the_results": {"notes": ["VASP then relaxed the perfect cell and three of the defect's structures in HSE06, on the same lattice. The perfect cell's atoms moved by up to 0.02 Å, which gained 0.01 eV, and the defect's structures were given the same moves beforehand. The valence-band top is the perfect cell's highest level, moved by r²SCAN's step from its k-point to the true top. The gap of 1.53 eV is HSE06's by our DFT code on r²SCAN's structure, plus the 0.02 eV by which relaxing widened it at the cell's k-point.", "With r²SCAN, VASP also relaxed the states that are stable or nearly so in a larger supercell, of 96 atoms whose images lie 13.8 Å apart, and corrected them likewise. That changed their energies by −0.02 eV at +1, −0.03 eV at 0 and +0.15 eV at −1. HSE06 wasn't run in that cell, and its energies at those charges are given the same changes.", "As the Fermi level rises through the gap, the defect's charge goes from +1 to 0. (+1/0) lies 1.39 eV above the valence-band top and 0.14 eV below the conduction-band bottom. No negative state was found to be stable in the gap (though the crossing (0/−1) lies only 0.16 eV inside the conduction band).", "Counting from the valence-band top, the study from r²SCAN's energies, in HSE06's gap of 1.51 eV on r²SCAN's structure, has (+1/0) at 1.23 eV.", "At a charge of +1, it has 4 As at 2.58 Å, where Ge had 4 As at 2.43 Å. At a charge of 0, with one unpaired electron and 63% of the atoms' spin on two As and one Sb, it has 4 As at 2.62 to 2.71 Å, where Ge had 4 As at 2.43 Å.", "The defect's own relaxation in HSE06 gained 0.00 eV at +1, 0.02 eV at 0 and 0.02 eV at −1."]}, "run_times": {"this_property": ["Our DFT code, r²SCAN single point (8 atoms, 75 k-points): 8 s on 4 vCPUs (AMD EPYC).", "Our DFT code, HSE06 single point with band energies (8 atoms, 75 k-points, bands at 5 k-points): 66 s on 16 vCPUs (AMD EPYC).", "Our DFT code, r²SCAN single point with band energies (8 atoms, 5×5×5 k-mesh, bands at 4 k-points): 11 s on 4 vCPUs (AMD EPYC).", "Our DFT code, r²SCAN DFPT Γ-point phonons, permittivity and Born charges with their ground state (8 atoms, 147 k-points, 8×8×8 k-mesh for the density and further k-points of its own for the field's response): 7.6 min on 4 vCPUs (Intel Xeon Platinum 8259CL).", "pydefect, finite-size charge corrections, 18 runs: 2 to 3 s each on 4 vCPUs, summing to 47 s.", "Its runs, timed or not, include those on the perfect crystal, and the semilocal search for the defect's structures."]}}